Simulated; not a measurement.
{"formula": "TiPO4", "space_group": "Cmcm", "property": "Bader charges", "method": {"name": "r²SCAN+U (U = 1.4 eV on Ti), with Bader's analysis of the density", "program": "our DFT code", "known_error": "In our tests on over 100 crystals, our DFT code's and VASP's mean charges of an element differed by 0.01 e in the median, and by about 0.3 e at most, in perchlorates, where our DFT code's match a calculation with all the electrons."}, "notes": ["A Bader charge is not an oxidation state: in a salt it's usually smaller, and in an alloy it also counts how the atoms share the space.", "Our own script averages the atoms' charges, and gives any maximum of the density on a bond between two like atoms of a non-metal or metalloid to those atoms.", "The remaining notes are on the crystal's structure and ground state.", "r²SCAN+U can choose the wrong magnetic order, or give one to a crystal that really has none.", "A U can give moments to a compound with one d electron that really has none, as it does the metal SrVO₃, and VO₂, whose ions really pair."], "values": {"mean_charges_e": {"Ti": 2.14, "P": 3.89, "O": -1.51}, "mean_basin_volumes_Å3": {"Ti": 8.4, "P": 2.8, "O": 14.1}}, "structure": {"cell": {"a": 5.305, "b": 7.934, "c": 6.433}, "sites": [["Ti", "4a", 0, 0, 0], ["P", "4c", 0, 0.3495, 0.25], ["O", "8f", 0, 0.2423, 0.0541], ["O", "8g", 0.2411, 0.4616, 0.25]], "relaxed_in": "r²SCAN+U (U = 1.4 eV on Ti)", "starting_structure": "a measured one from the Crystallography Open Database"}, "ground_state": {"method": "r²SCAN+U", "program": "our DFT code", "energy_above_hull_meV_per_atom": 0, "magnetic_order": "antiferromagnetic"}, "run_times": {"this_property": ["Our DFT code, r²SCAN+U single point with Bader charges (24 atoms, 144 k-points, spin-polarised): 32 s on 16 vCPUs (AMD EPYC)."]}}